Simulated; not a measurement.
{"formula": "Li2NpZr2S6", "space_group": "C2/m", "property": "Bader charges", "method": {"name": "r²SCAN, with Bader's analysis of the density", "program": "our DFT code", "known_error": "In our tests on over 100 crystals, our DFT code's and VASP's mean charges of an element differed by 0.01 e in the median, and by about 0.3 e at most, in perchlorates, where our DFT code's match a calculation with all the electrons."}, "notes": ["A Bader charge is not an oxidation state: in a salt it's usually smaller, and in an alloy it also counts how the atoms share the space.", "Our own script averages the atoms' charges, and gives any maximum of the density on a bond between two like atoms of a non-metal or metalloid to those atoms.", "Electrons between the atoms, as in an electride, count as an atom's unless the density has a maximum there.", "The values leave out spin–orbit coupling.", "The remaining notes are on the crystal's structure and ground state.", "A partly filled 5f shell has several states in r²SCAN, and a calculation can end in one that is up to 0.1 eV per atom above the lowest, with another gap and another ranking of the magnetic orders. In our tests, r²SCAN's volumes for metals with moments on uranium, plutonium or americium ran from 6% too small to 15% too large.", "The ground state's moments on neptunium are the spins alone, without the orbital moments that spin–orbit coupling brings. The real moments on neptunium, and their order, may be quite different, and in many such metals they vanish.", "r²SCAN can give a metal moments that are too large, or that the real one lacks, and can choose the wrong order."], "caution": "The crystal's structure or ground state is in some doubt; see the notes after the results.", "structure": {"cell": {"a": 6.507, "b": 11.396, "c": 6.544, "beta": 109.6}, "sites": [["Li", "4g", 0, 0.168, 0], ["Np", "2c", 0, 0, 0.5], ["Zr", "4h", 0, 0.3354, 0.5], ["S", "4i", 0.2675, 0, 0.2526], ["S", "8j", 0.2456, 0.322, 0.2567]], "relaxed_in": "r²SCAN", "starting_structure": "a calculated one from the Alexandria database"}, "values": {"mean_charges_e": {"Li": 0.91, "Np": 1.84, "Zr": 2.08, "S": -1.3}, "mean_basin_volumes_Å3": {"Li": 3.8, "Np": 19.9, "Zr": 13.0, "S": 29.2}}, "ground_state": {"method": "r²SCAN", "program": "our DFT code", "energy_above_hull_meV_per_atom": 58, "magnetic_order": "antiferromagnetic"}, "notes_on_the_results": {"notes": ["The remaining notes are on the crystal's structure and ground state.", "The ground state's Fermi level lies about 0.5 eV above a gap of about 0.4 eV, with 2 electrons between them for every 22 atoms. DFT can miss strong correlation in the 5f bands of neptunium, so the real states at the Fermi level may be quite different."]}, "run_times": {"this_property": ["Our DFT code, r²SCAN single point with Bader charges (22 atoms, 256 k-points, spin-polarised): 1.9 min on 16 vCPUs (Intel Xeon)."]}}